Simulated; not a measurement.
{"formula": "Y2CrPt4Ge3", "space_group": "P-4m2", "property": "altermagnetism and spin splitting", "method": {"name": "r²SCAN", "program": "dft", "known_error": "Its classing of a given order agreed with a second analysis for all 137 antiferromagnets in our tests, so it is as sure as the calculated order and structure."}, "notes": ["In the calculated order, spins are opposed in all of the Cr–Cr pairs at 4.18 Å and in none at 5.91 Å. The real crystal's pattern can be another.", "The values leave out spin–orbit coupling.", "The remaining notes are on the crystal's structure and ground state.", "r²SCAN puts the magnetic metals Cr, Fe and Co too low in energy beside many of their compounds, so one that has been made can seem unstable, most of all where that element is among its competing phases.", "r²SCAN can give a metal moments that are too large, or that the real one lacks, and can choose the wrong order."], "structure": {"cell": {"a": 4.181, "c": 10.494}, "sites": [["Y", "2g", 0, 0.5, 0.2536], ["Cr", "1a", 0, 0, 0], ["Pt", "1c", 0.5, 0.5, 0.5], ["Pt", "1d", 0, 0, 0.5], ["Pt", "2g", 0, 0.5, 0.8629], ["Ge", "1b", 0.5, 0.5, 0], ["Ge", "2g", 0, 0.5, 0.635]], "relaxed_in": "r²SCAN", "starting_structure": "a calculated one from the Alexandria database"}, "values": {"is_altermagnet": false, "largest_spin_moment_within_a_sphere_μB": 3.14}, "ground_state": {"method": "r²SCAN", "program": "dft", "energy_above_hull_meV_per_atom": 57, "magnetic_order": "antiferromagnetic"}, "notes_on_the_results": {"notes": ["It isn't an altermagnet, since a translation takes one spin's atoms to the other's, which makes the two spins' bands the same at every k-point. None of the orders that were searched is one."]}}